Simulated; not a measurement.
{"formula": "PdRhF6", "space_group": "P2_1/c", "property": "dielectric response", "method": {"name": "r²SCAN finite displacements for the vibrations and the Born charges, by forces and Berry phases, and HSE06 perturbation theory for the electronic permittivity, at 0 K, in its magnetic order", "program": "dft", "known_error": "In our tests of this method on magnetic insulators in which HSE06 gave a value, most of them with a U, the electronic permittivity was typically 5% from the measured one (12 crystals, whose mean errors reached 10%), and the static one typically 7% (15, many measured at room temperature, whose mean errors reached 21%), but no tested crystal had a moment on a 4d or 5d metal."}, "notes": ["Perturbation theory here doesn't take r²SCAN with spin, so the electronic permittivity is HSE06's, on the same structure.", "The indices and the reflectance, at normal incidence, hold well below the gap and above the vibrations, and the polarisability is by Clausius and Mossotti's relation. A single permittivity is a mean over directions, and the single index and the reflectance follow from the mean electronic permittivity. The principal indices are listed lowest first, and the birefringence is their spread.", "Tensors have x along a and y in the plane of a and b, and a Born tensor is that of the atom at its site's listed position, with a row for each direction of the field. An element's sites are numbered in the structure's order.", "The listed frequencies are harmonic, at Γ and transverse, with each degenerate set given once. Stability away from Γ wasn't calculated.", "The remaining notes are on the crystal's structure and ground state.", "r²SCAN can choose the wrong magnetic order, or give one to a crystal that really has none."], "caution": "Some of these results are doubtful; see the notes after them.", "values": {"static_permittivity": 7.13, "electronic_permittivity": 4.83, "ionic_permittivity": 2.3, "refractive_index": 2.2, "principal_refractive_indices": [2.073, 2.213, 2.3], "birefringence": 0.226, "reflectance_below_the_gap": 0.14, "electronic_polarisability_Å3_per_formula_unit": 13.4, "static_permittivity_tensor": [[6.83, 0, 0.13], [0, 7.57, 0], [0.13, 0, 6.98]], "electronic_permittivity_tensor": [[4.9, 0, -0.01], [0, 5.29, 0], [-0.01, 0, 4.3]], "born_charges_e": [{"site": "Pd", "mean": 3.78, "tensor": [[3.78, 0.3, -0.11], [-0.46, 4.27, 0.11], [0.09, 0.18, 3.29]]}, {"site": "Rh", "mean": 1.12, "tensor": [[0.49, 0.55, 1.89], [-1.16, 0.19, -0.18], [-1.31, -0.49, 2.69]]}, {"site": "F1", "mean": -0.78, "tensor": [[-1.02, 0.67, -0.35], [0.97, -1.01, 0.5], [-0.03, -0.02, -0.29]]}, {"site": "F2", "mean": -0.71, "tensor": [[-0.83, -0.95, -0.5], [-0.62, -1.01, -0.47], [-0.01, 0, -0.3]]}, {"site": "F3", "mean": -0.96, "tensor": [[-0.28, 0.09, -0.03], [0.01, -0.21, 0], [0.65, 0.2, -2.39]]}], "infrared_active_frequencies_cm-1": [60, 68, 123, 160, 180, 186, 186, 208, 209, 211, 219, 228, 229, 258, 272, 349, 354, 429, 441, 447, 459, 519, 532, 544, 546, 553, 553], "permittivity_that_each_adds": [0.0, 0.0, 0.0, 0.0, 0.04, 0.31, 0.17, 0.13, 0.03, 0.04, 0.17, 0.13, 0.18, 0.14, 0.0, 0.03, 0.0, 0.0, 0.0, 0.0, 0.01, 0.45, 0.02, 0.16, 0.0, 0.07, 0.21], "other_optical_frequencies_cm-1": [98, 140, 157, 161, 184, 232, 237, 254, 294, 304, 314, 325, 455, 458, 485, 488, 506, 516], "highest_polar_longitudinal_frequency_cm-1": 600}, "structure": {"cell": {"a": 4.931, "b": 5.336, "c": 9.026, "beta": 122.28}, "sites": [["Pd", "2a", 0, 0, 0], ["Rh", "2d", 0.5, 0, 0.5], ["F", "4e", 0.0988, 0.1765, 0.4271], ["F", "4e", 0.2634, 0.6838, 0.4243], ["F", "4e", 0.4136, 0.0509, 0.2642]], "relaxed_in": "r²SCAN", "starting_structure": "a calculated one from the Alexandria database"}, "ground_state": {"method": "r²SCAN", "program": "dft", "energy_above_hull_meV_per_atom": 25, "magnetic_order": "antiferromagnetic"}, "notes_on_the_results": {"notes": ["For one entry of the Born tensor of the site Rh, r²SCAN gives 0.19 e and HSE06 gives 2.29 e. So large a difference is rare in our runs, and either calculation's Born charges may be far off, as may any figure that rests on them.", "Of the 2.30 that the ions add to the mean permittivity, 0.45 comes from the vibration at 519 cm⁻¹ (kinetic energy 72% F and 28% Rh), 0.31 from that at 186 cm⁻¹ (58% F and 37% Pd) and 0.21 from that at 553 cm⁻¹ (79% F and 14% Rh). The polar vibrations' mean frequency, weighted by what each adds and taken over inverse squares, is 260 cm⁻¹. That leaves out those under 186 cm⁻¹, which together add only 0.05.", "The lowest optical vibration's kinetic energy is 36% Pd, 33% Rh and 31% F, and the highest one's 79% F and 14% Rh.", "Where the gap without exact exchange is narrow or closed, as it is here, HSE06's electronic permittivity can be far off.", "The structure's symmetry forbids piezoelectricity.", "A comparison in PBEsol, with a U of 3.5 eV on Pd, on the crystal relaxed again, gave no result. In PBEsol+U the crystal has no gap, so it screens a steady field completely. That relaxation, and any run in PBEsol with phonons or Berry phases, count in this record's times, but not in its values.", "The remaining notes are on the crystal's structure and ground state.", "Another structure of this formula, one built by analogy with a form of NiRhF₆, in space group R-3, lies 10 meV per atom below the crystal.", "Without a U, the gap in r²SCAN of a compound with moments on an open d shell can be several times too narrow."]}, "run_times": {"this_property": ["r²SCAN finite-difference Γ-point phonons with their ground state (16 atoms, 200 k-points, spin-polarised): 9.7 min on 16 vCPUs (AMD EPYC).", "r²SCAN single point with Berry-phase polarisation, 25 runs (16 atoms, 280 k-points, spin-polarised): 25 to 38 s each on 16 vCPUs (AMD EPYC), summing to 12 min.", "HSE06 single point (16 atoms, 36 k-points, spin-polarised): 23 s on 16 vCPUs (AMD EPYC).", "HSE06 DFPT permittivity and Born charges with their ground state (16 atoms, 36 k-points, further k-points of its own for the field's response, spin-polarised): 4.9 min on 32 vCPUs (AMD EPYC).", "PBEsol+U single point, 8 runs (16 atoms, spin-polarised): from 6 s (24 k-points, light settings) to 14 s (48 k-points) on 4 vCPUs (AMD EPYC), summing to 87 s.", "PBEsol+U single point (16 atoms, 420 k-points, spin-polarised): 23 s on 16 vCPUs (AMD EPYC).", "PBEsol+U search for the lowest filling of the orbitals, 2 runs (16 atoms, 12 k-points, spin-polarised, light settings): 6 to 19 s each on 4 vCPUs (AMD EPYC).", "PBEsol+U relaxation, 2 runs (16 atoms, spin-polarised): 14 s (200 k-points, 2 steps) and 16 s (96 k-points, 8 steps) on 16 vCPUs (AMD EPYC).", "PBEsol+U single point with band energies (16 atoms, 420 k-points, bands at 535 k-points, spin-polarised): 30 s on 16 vCPUs (AMD EPYC).", "Together these used 9.1 vCPU-hours."]}}